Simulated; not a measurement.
{"formula": "Sc2MnGa8", "space_group": "P4/mmm", "property": "plasma frequency and Fermi velocity", "method": {"name": "r²SCAN", "program": "The DFT code and BoltzTraP2 26.3.1", "known_error": "In our tests on 28 metals, its plasma frequencies missed the measured ones by 13% in the median and were mostly too high, most of all in the magnets Fe and FeSn, at 1.7 and 2.6 times the measured."}, "notes": ["BoltzTraP2 interpolated the bands from 1020 irreducible k-points. The sums over the Fermi surface are at 300 K, without spin–orbit coupling. The plasma frequency is Drude's, unscreened. All electrons are taken to have one mean free path λ, which isn't calculated. Correlations that make electrons heavier are left out.", "These are the figures of the magnetic order that is given, and can change much with that order.", "The remaining notes are on the crystal's structure and ground state.", "r²SCAN can give a metal moments that are too large, or that the real one lacks, and can choose the wrong order."], "structure": {"cell": {"a": 4.085, "c": 11.018}, "sites": [["Sc", "2g", 0, 0, 0.3165], ["Mn", "1a", 0, 0, 0], ["Ga", "2e", 0, 0.5, 0.5], ["Ga", "2h", 0.5, 0.5, 0.3113], ["Ga", "4i", 0, 0.5, 0.1322]], "relaxed_in": "r²SCAN", "starting_structure": "a calculated one, made by putting other elements into a structure from the Materials Project or the Crystallography Open Database and relaxing it with the learned potential PET-OMat"}, "values": {"plasma_frequency_eV": 4.46, "rms_fermi_velocity_1e5_m_per_s": 6.06, "resistivity_times_mean_free_path_1e-16_ohm_m2": 16.5, "lowest_plasma_frequency_eV": 2.88, "highest_plasma_frequency_eV": 5.07, "resistivity_times_mean_free_path_along_best_axis_1e-16_ohm_m2": 13.4, "resistivity_times_mean_free_path_along_worst_axis_1e-16_ohm_m2": 29.9}, "ground_state": {"method": "r²SCAN", "program": "dft", "energy_above_hull_meV_per_atom": 8, "magnetic_order": "antiferromagnetic"}, "notes_on_the_results": {"notes": ["The plasma frequency is 5.07 eV in the ab plane and 2.88 along c, with a root mean square of 4.46. On their own k-mesh, these sums have 0.35 states per eV and atom at the Fermi level.", "The resistivity times λ is 13.4 × 10⁻¹⁶ Ω m² in the ab plane and 29.9 along c, with a harmonic mean of 16.5."]}, "run_times": {"this_property": ["r²SCAN single point with band energies, 10 runs (22 atoms, 288 k-points, spin-polarised): from 29 s (bands at 40 k-points) to 2.4 min (bands at 320 k-points) on 16 vCPUs (AMD EPYC), summing to 17 min.", "BoltzTraP2, band interpolation and Boltzmann transport, 5 runs (22 atoms, 20 bands): from 6 s (40 irreducible k-points) to 18 s (1,020 irreducible k-points) on 4 vCPUs (AMD EPYC), summing to 57 s.", "Together these used 4.7 vCPU-hours."]}}